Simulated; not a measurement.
{"formula": "K2UTiN4", "space_group": "P2/m", "property": "relaxed structure and formation energy", "method": {"name": "r²SCAN", "program": "dft", "known_error": "On compounds of Pa to Cm in our tests, with or without rVV10, it missed over 50 measured formation enthalpies by 0.07 to 0.08 eV per atom and 147 volumes by 2.2% on average. Its competing phases and elements may have used any of our builds. Put on one zero, their energies agreed within 0.13 meV per atom in nine of ten, but about one magnetic run in fifty ended in another state."}, "notes": ["A learned potential took the relaxation's first steps, and DFT finished it. No distortion of lower symmetry was looked for, except any that an order of spins or orbitals brings, so the crystal may be unstable against one.", "The values with spin–orbit coupling rest on a further run, with no atom moved. All the others leave it out. With Pa to Cm we haven't tested the coupling's effect on the formation energy against measurement, and it can differ much between functionals and between programs.", "The hull is built from a list of measured and predicted phases of these elements, in the same method. Most of those were relaxed by a learned potential and then loosely by DFT, which in a few left the potential's cell as it was.", "In our tests the cohesive energies of 22 transition metals missed by 0.4 eV per atom on average, and a compound carries its elements' errors in proportion.", "In our tests the cohesive energies of Th to Cm missed by up to 1 eV per atom.", "A label such as K1 counts that element's sites, in the structure's order.", "The formation energy is relative to bcc K, α-U, ω-Ti (lower in r²SCAN than its usual form) and N₂ molecules.", "Our list of phases has no other structure of this formula, so none was compared.", "In our tests against measurement, r²SCAN bound U₂N₃ too strongly, by 0.12 to 0.15 eV per atom, though it had UN's formation energy right.", "Uranium has no stable isotope, so this crystal is radioactive.", "With spin–orbit coupling a gap in r²SCAN is usually too narrow, so it needn't be nearer the real one than the gap without."], "structure": {"cell": {"a": 5.546, "b": 3.397, "c": 6.579, "beta": 106.01}, "sites": [["K", "1a", 0, 0, 0], ["K", "1e", 0.5, 0.5, 0], ["U", "1f", 0, 0.5, 0.5], ["Ti", "1g", 0.5, 0, 0.5], ["N", "2m", 0.2342, 0, 0.6648], ["N", "2n", 0.2753, 0.5, 0.3373]], "relaxed_in": "r²SCAN", "before_relaxation": {"source": "a calculated one from the Alexandria database", "space_group": "P2/m", "cell": {"a": 5.59, "b": 3.412, "c": 6.624, "beta": 106.18}, "sites": [["K", "1a", 0, 0, 0], ["K", "1e", 0.5, 0.5, 0], ["U", "1f", 0, 0.5, 0.5], ["Ti", "1g", 0.5, 0, 0.5], ["N", "2m", 0.232, 0, 0.6637], ["N", "2n", 0.2757, 0.5, 0.3375]]}}, "values": {"formation_energy_eV_per_atom": -1.127, "energy_above_hull_meV_per_atom": 28, "cohesive_energy_eV_per_atom": 5.0, "band_gap_eV": 0.74, "gap_is_direct": false, "least_direct_gap_eV": 1.03, "density_g_per_cm3": 5.86, "volume_Å3_per_atom": 14.89, "magnetic_order": "none", "formation_energy_with_spin_orbit_eV_per_atom": -1.156, "band_gap_with_spin_orbit_eV": 0.58, "least_direct_gap_with_spin_orbit_eV": 1.0, "dimensions_of_bonding": 3, "is_polar": false, "nearest_neighbours_Å": {"Ti–N": 2.06, "U–N": 2.09, "K–N": 2.83}, "neighbours": {"K1": "6 N (2 at 2.85 and 4 at 2.88 Å)", "K2": "6 N (2 at 2.83 and 4 at 2.85 Å)", "U": "6 N (2 at 2.09 and 4 at 2.23 Å), 4 Ti at 3.25 Å and 2 U at 3.40 Å [UN₆ octahedron, angles 81 to 99°]", "Ti": "6 N (2 at 2.06 and 4 at 2.20 Å), 4 U at 3.25 Å and 2 Ti at 3.40 Å [TiN₆ octahedron, angles 79 to 101°]", "N1": "1 Ti at 2.06 Å, 2 U at 2.23 Å and 3 K at 2.85 Å", "N2": "1 U at 2.09 Å, 2 Ti at 2.20 Å and 3 K (1 at 2.83 and 2 at 2.88 Å)"}, "shortest_distances_of_other_pairs_Å": {"K–K": 3.25, "K–U": 3.67, "K–Ti": 3.67}, "lowest_mixture_of_other_formulas": [{"formula": "KUN2", "space_group": "R-3m", "share_of_atoms": 0.5, "formation_energy_eV_per_atom": -1.244, "structure_is_from": "our own calculations"}, {"formula": "K2TiN2", "space_group": "Ibam", "share_of_atoms": 0.223, "formation_energy_eV_per_atom": -0.856, "structure_is_from": "our own calculations"}, {"formula": "Ti9N10", "space_group": "P-1", "share_of_atoms": 0.17, "formation_energy_eV_per_atom": -1.882, "structure_is_from": "our own calculations"}, {"formula": "KN2", "space_group": "C2/m", "share_of_atoms": 0.107, "formation_energy_eV_per_atom": -0.21, "structure_is_from": "Alexandria"}], "energy_above_that_mixture_meV_per_atom": 28}, "notes_on_the_results": {"notes": ["Through its 6 N, U shares edges with 2 U and 4 Ti. Through its 6 N, Ti shares edges with 4 U and 2 Ti. That count leaves out K.", "No lower state came from starting with parallel or opposed spins.", "The band gap is indirect, from the zone-boundary point k = (0.5, 0.5, −0.5) to the zone-boundary point k = (0.5, 0, −0.5). The least direct gap lies at the zone-boundary point k = (0.5, 0, −0.5). Here k is in the reciprocal axes of the conventional cell.", "At its size, the gap in r²SCAN is typically 20 to 40% too narrow, by our tests, and can be under half the real one."]}, "run_times": {"relaxation_and_ground_state": ["The learned potential PET-OMat, first guess at the structure, which DFT may not use (8 atoms): 8 s on 4 vCPUs (Intel Xeon).", "r²SCAN single point, 7 runs: from 7 s (8 atoms, 120 k-points, light settings) to 19 s (16 atoms, 60 k-points, spin-polarised, light settings) on 4 vCPUs, summing to 81 s.", "r²SCAN relaxation (8 atoms, 144 k-points, 7 steps): 35 s on 4 vCPUs (AMD EPYC).", "r²SCAN single point with band energies (8 atoms, 180 k-points, bands at 276 k-points): 7 s on 16 vCPUs (AMD EPYC).", "r²SCAN single point with band energies, 2 runs (8 atoms, 180 k-points): 8 s (bands at 20 k-points) and 11 s (bands at 10 k-points) on 4 vCPUs.", "r²SCAN+SOC single point with band energies, 2 runs (8 atoms, 100 k-points): 11 s (bands at 12 k-points) and 12 s (with a search for the band edges over many further k-points) on 16 vCPUs (Intel Xeon).", "Together these used 18 vCPU-minutes."]}}